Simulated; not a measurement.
{"formula": "BaY4Ag5", "space_group": "P4/mmm", "property": "Bader charges", "method": {"name": "r²SCAN, with Bader's analysis of the density", "program": "our DFT code", "known_error": "In our tests on over 100 crystals, our DFT code's and VASP's mean charges of an element differed by 0.01 e in the median, and by about 0.3 e at most, in perchlorates, where our DFT code's match a calculation with all the electrons."}, "notes": ["Sites are numbered by element in the order of the structure's list, and are given only where an element's atoms differ by 0.05 e or more.", "A Bader charge is not an oxidation state: in a salt it's usually smaller, and in an alloy it also counts how the atoms share the space.", "Our own script averages the atoms' charges, and gives any maximum of the density on a bond between two like atoms of a non-metal or metalloid to those atoms.", "Electrons between the atoms, as in an electride, count as an atom's unless the density has a maximum there."], "structure": {"cell": {"a": 3.687, "c": 18.708}, "sites": [["Ba", "1a", 0, 0, 0], ["Y", "2g", 0, 0, 0.2135], ["Y", "2g", 0, 0, 0.405], ["Ag", "1d", 0.5, 0.5, 0.5], ["Ag", "2h", 0.5, 0.5, 0.1286], ["Ag", "2h", 0.5, 0.5, 0.3087]], "relaxed_in": "r²SCAN", "starting_structure": "a calculated one from the Alexandria database"}, "values": {"mean_charges_e": {"Ba": 1.05, "Y": 1.6, "Ag": -1.49}, "charges_of_unlike_sites_e": {"Ag1": -1.59, "Ag2": -1.36, "Ag3": -1.56}, "mean_basin_volumes_Å3": {"Ba": 28.7, "Y": 17.3, "Ag": 31.3}}, "ground_state": {"method": "r²SCAN", "program": "our DFT code", "energy_above_hull_meV_per_atom": 28, "magnetic_order": "none"}, "run_times": {"this_property": ["Our DFT code, r²SCAN single point with Bader charges (10 atoms, 392 k-points): 30 s on 4 vCPUs (AMD EPYC)."]}}